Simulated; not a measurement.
{"formula": "CsKGeSe2S", "space_group": "C2/m", "property": "refractive index and optical absorption", "method": {"name": "r²SCAN+rVV10 by independent particles, moved to HSE06's gap, without excitons, local fields, phonons or spin–orbit coupling", "program": "dft", "known_error": "In our tests on 54 crystals with direct gaps over 1.2 eV, it missed the refractive index measured below the gap by 3% on average, while Abbe numbers were about a quarter too high, and absorption near the edge was often only half the measured."}, "notes": ["The onsets share the error of HSE06's gap. In our tests on 150 semiconductors to which it gave 1 to 4 eV, HSE06 missed the measured gap by 0.3 eV on average, and was up to about 1 eV too narrow in ionic ones.", "Coordinates of k are in the reciprocal axes of the conventional cell.", "The remaining notes are on the crystal's structure and ground state.", "The gap in r²SCAN+rVV10 is typically 20 to 30% too narrow, by our tests."], "structure": {"cell": {"a": 13.666, "b": 7.073, "c": 9.981, "beta": 126.34}, "sites": [["Cs", "4i", 0.1988, 0, 0.8297], ["K", "4i", 0.4205, 0, 0.6305], ["Ge", "4i", 0.1287, 0, 0.1945], ["Se", "4g", 0, 0.2513, 0], ["Se", "4i", 0.1234, 0, 0.4199], ["S", "4i", 0.3063, 0, 0.246]], "relaxed_in": "r²SCAN+rVV10", "starting_structure": "a calculated one from the Open Quantum Materials Database"}, "values": {"refractive_index_at_long_wavelengths": 2.08, "electronic_permittivity": 4.32, "refractive_index_at_589_nm": 2.18, "refractive_index_at_589_nm_by_polarisation": {"along b": 2.12, "at 4° from a": 2.17, "nearly perpendicular to the ab plane": 2.26}, "birefringence_at_long_wavelengths": 0.124, "birefringence_at_589_nm": 0.139, "abbe_number": null, "onset_of_direct_absorption_at_1_per_μm_eV": 2.94, "onset_above_band_gap_eV": 0.46, "onset_of_direct_absorption_at_10_per_μm_eV": 3.52, "direct_absorption_at_589_nm_per_μm": 0, "efficiency_of_an_ideal_solar_cell_0.5_μm_thick_by_direct_absorption_percent": 5.8}, "ground_state": {"method": "r²SCAN+rVV10", "program": "dft", "energy_above_hull_meV_per_atom": 2, "magnetic_order": "none"}, "notes_on_the_results": {"notes": ["Every transition is moved up by 0.59 eV, which makes the least direct gap 2.57 eV, as in HSE06. The band gap in HSE06 is 2.48 eV, and without phonons nothing is absorbed between the two.", "The transition across r²SCAN+rVV10's least direct gap, at the zone-boundary point k = (1, 0, −0.5), is forbidden or nearly so: its Kane energy 2|p|²/m is under 0.01 eV. The first transition at that point whose mean Kane energy is 1 eV or more lies 0.99 eV higher.", "Direct absorption that is under 1 per μm, but can still matter in a thick piece, begins at the least direct gap of 2.57 eV.", "Some polarisation reaches 1 per μm at 2.70 eV, and at 3.22 eV all of them do, a spread of 0.52 eV. The first polarisation lies along b and the last at 9° from a, 90° apart. In between, the strongest absorption falls back to 1.2 per μm, at 2.92 eV.", "Up to 10 eV, the mean ε₂, smoothed by 0.1 eV, has peaks of 3.3 at 4.6 eV, 8.2 at 6.6 eV and 5.8 at 8.1 eV.", "The mean index rises by 0.1001 from 656 to 486 nm, for an Abbe number of 11.8, which doesn't count, since the crystal absorbs at or near those wavelengths.", "Sunlight (AM1.5G) offers 6.4 mA/cm² above the band gap of 2.48 eV, of which a film 500 nm thick on a mirror, with no reflection at its front, absorbs 2.9 by direct transitions. With only the radiative loss of a perfect absorber with that gap, a film's efficiency would be 5.8%."]}, "run_times": {"this_property": ["HSE06 single point with band energies (12 atoms, 30 k-points, bands at 5 k-points): 41 s on 16 vCPUs (Intel Xeon).", "r²SCAN+rVV10 single point with independent-particle optics (12 atoms, 45 k-points, 138 bands, k·p interpolation between the k-points): 96 s on 4 vCPUs (Intel Xeon).", "r²SCAN+rVV10 single point with independent-particle optics (12 atoms, 45 k-points, 1 k-point for the optics, 24 empty bands): 48 s on 4 vCPUs (Intel Xeon).", "Together these used 21 vCPU-minutes."]}}